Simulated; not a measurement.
{"formula": "Pb2Cu3B4O11", "space_group": "P2/c", "property": "magnetic ordering temperature, exchange couplings and magnons", "method": {"name": "r²SCAN+U (U = 3 eV on Cu) fit to collinear orders' energies, with a classical Monte Carlo", "program": "The DFT code and UppASD 6.0.2", "known_error": "Our tests had too few crystals with such spins to give its error."}, "notes": ["These values belong to the calculated collinear order, which may well not be the real one, and another order would have others.", "The couplings are from the energies of collinear orders, with the relaxed crystal held. 23 runs were made, in cells of up to 80 atoms. The k-meshes have 12 to 24 points.", "Without a U, this fit gave KCuF₃ five times its measured temperature, so with spins on Cu its temperatures may be far too high.", "The model leaves out anisotropy, which can hold a collinear order against a small gain.", "The Curie–Weiss temperature is much rougher than an ordering temperature, and can have the wrong sign where couplings compete.", "A coupling's neighbours are the number of such pairs that an atom of its first site has, on average.", "With the same couplings, quantum spins S would have mean-field and Curie–Weiss temperatures (S + 1)/S times as large as these classical ones.", "With a U the couplings and magnons may still be too strong. Classical spins order too low, which can hide that in the temperature.", "An element's sites are numbered as they come in the structure.", "The values leave out spin–orbit coupling.", "The remaining notes are on the crystal's structure and ground state.", "In our tests on ten oxides and oxychlorides of divalent Cu, the gap in r²SCAN with a U missed measured ones by 0.4 eV on average, and was from 1.0 too narrow to 0.4 too wide.", "r²SCAN+U can choose the wrong magnetic order, or give one to a crystal that really has none.", "Where Cu is beyond divalent, the gap and the moments can be false: r²SCAN with a U gave both to LaCuO₃, whose films are paramagnetic metals (Wang et al., arXiv:2504.07369, 2025)."], "caution": "Some of these results are doubtful; see the notes after them.", "structure": {"cell": {"a": 6.816, "b": 4.728, "c": 15.494, "beta": 109.05}, "sites": [["Pb", "4g", 0.2073, 0.4209, 0.192], ["Cu", "2a", 0, 0, 0], ["Cu", "4g", 0.2893, 0.476, 0.4406], ["B", "4g", 0.1391, 0.0108, 0.8395], ["B", "4g", 0.4638, 0.0523, 0.5958], ["O", "2e", 0, 0.1121, 0.25], ["O", "4g", 0.0897, 0.1745, 0.4083], ["O", "4g", 0.1003, 0.3019, 0.8489], ["O", "4g", 0.2773, 0.0676, 0.0888], ["O", "4g", 0.355, 0.0553, 0.3415], ["O", "4g", 0.4755, 0.2866, 0.546]], "relaxed_in": "r²SCAN+U (U = 3 eV on Cu)", "starting_structure": "a measured one from the Crystallography Open Database"}, "values": {"curie_temperature_K": null, "mean_field_temperature_K": null, "curie_weiss_temperature_K": -12, "model_keeps_the_order": false, "magnon_bandwidth_meV": null, "mean_spins_with_what_they_induce_μB": {"Cu1": 1.0, "Cu2": 1.0}, "chief_couplings": [{"pair": "Cu2–Cu2", "distance_Å": 2.87, "neighbours": 1, "spins": "opposed", "J_meV": -4.47}, {"pair": "Cu2–Cu2", "distance_Å": 4.73, "neighbours": 2, "spins": "parallel", "J_meV": -0.11}, {"pair": "Cu1–Cu2", "distance_Å": 3.31, "neighbours": 2, "spins": "half opposed", "J_meV": 0.22}, {"pair": "Cu1–Cu2", "distance_Å": 3.47, "neighbours": 2, "spins": "half opposed", "J_meV": -0.15}, {"pair": "Cu1–Cu2", "distance_Å": 5.25, "neighbours": 2, "spins": "half opposed", "J_meV": 0.5}, {"pair": "Cu1–Cu2", "distance_Å": 6.84, "neighbours": 2, "spins": "half opposed", "J_meV": -0.08}, {"pair": "Cu1–Cu2", "distance_Å": 6.92, "neighbours": 2, "spins": "half opposed", "J_meV": -0.24}, {"pair": "Cu1–Cu1", "distance_Å": 6.82, "neighbours": 2, "spins": "parallel", "J_meV": -0.31}]}, "ground_state": {"method": "r²SCAN+U", "program": "dft", "energy_above_hull_meV_per_atom": 7, "magnetic_order": "ferrimagnetic", "kind_of_order_is_decided_in_this_method": false}, "notes_on_the_results": {"notes": ["They are fitted to E = −Σ J e·e over pairs of unit vectors, so a positive J favours parallel spins. There are 16 couplings, out to 7.4 Å, which take in those of longer bonds. Of the couplings, 8 are too small to tell from none, and taken as none. The fit has no separate term for 2 bonds within that reach, the shortest at 5.72 Å, so their couplings are either missing or taken in by others. The fit misses the energies by 0.07 meV per spin, where those energies span 4.2 meV per spin. So large a misfit could hide weak couplings that matter, so the results are rough. One of the orders lies 0.78 meV per spin below the calculated order.", "All of one atom's couplings add up to: Cu1 −0.61, Cu2 +4.25 meV. In such a sum each counts as positive where it favours this order. In the model, parallel spins lie 2.8 meV per spin above this order, with the structure held.", "Cooled in UppASD, the model ends in another collinear order, 0.69 meV per spin below this order. That gain is 34.5% of the cooled state's energy. In that state the Cu1–Cu2 pairs at 5.25 Å that are opposed in this order have a mean cosine of +1.00, and the Cu1–Cu1 pairs at 6.82 Å that are parallel in this order have a mean cosine of −1.00.", "In a classical Monte Carlo (UppASD) the cooled state orders at 4.3 K, against 18 K in mean field. Since that state isn't the collinear order that was calculated, neither of its temperatures is given as a value. Many other orders have almost the same energy, and the order in which the simulated sample began may only be frozen in, so the Monte Carlo's figure is an upper bound. In a ferrimagnet the Curie–Weiss temperature describes only the susceptibility far above the transition, and says little about the transition itself.", "The remaining notes are on the crystal's structure and ground state.", "The magnetic order is undecided, since the lowest states are too close to rank with confidence.", "The gap depends on the order: in r²SCAN+U and on the same k-points, another state, with opposed spins and no net moment, has a gap that is 0.19 eV wider."]}, "run_times": {"this_property": ["r²SCAN+U single point, 23 runs (spin-polarised): from 14 s (40 atoms, 24 k-points) to 45 s (80 atoms, 15 k-points) on 16 vCPUs (AMD EPYC), summing to 10 min.", "UppASD, classical Heisenberg Monte Carlo temperature scan with the model's ground state (6 spins and 28 couplings per cell, supercells of some thousands of spins): 29 s on 16 vCPUs (AMD EPYC).", "Together these used 2.9 vCPU-hours."]}}